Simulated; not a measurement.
{"formula": "Y11Sn10", "space_group": "I4/mmm", "property": "surface energy and work function", "of": {"face": "(1 1 0)", "terminations": ["2 Sn, with 2 Sn at 0.72 Å and YSn2 at 1.20 Å beneath it as cut", "2 Sn, with YSn2 at 0.48 Å beneath it as cut"]}, "method": {"name": "r²SCAN on a slab", "program": "dft", "known_error": "In our r²SCAN tests, work functions were 0.2 eV too low on average and up to 0.7 (37 faces of 16 crystals), and five elements' mean surface energies within 21% of measurement; compounds' are untested."}, "notes": ["The surface stress is rough: in our test on one face of a metal, it went from 0.8 to 1.9 N/m with the mesh and the thickness.", "The cut breaks 21.3 Y–Sn (3.07 to 3.61 Å), 5.7 Y–Y (3.81 Å) and 2.8 Sn–Sn (2.89 to 3.36 Å) bonds per nm², for the two new faces together.", "The slab's two sides differ, so its energy and stress are their means, and any pair of numbers is in the order of the terminations.", "The slab is bare and stoichiometric. A learned potential (PET-OMat) chose its cut and starting positions, from which r²SCAN relaxed it, with its middle held. A reconstruction may have been missed, and no other thickness was tried.", "The values leave out spin–orbit coupling."], "caution": "Some of these results are doubtful; see the notes after them.", "structure": {"cell": {"a": 11.625, "c": 17.149}, "sites": [["Y", "4e", 0, 0, 0.3366], ["Y", "8h", 0.175, 0.175, 0], ["Y", "16n", 0, 0.2517, 0.1891], ["Y", "16n", 0, 0.3296, 0.3986], ["Sn", "4d", 0, 0.5, 0.25], ["Sn", "4e", 0, 0, 0.1148], ["Sn", "8h", 0.3721, 0.3721, 0], ["Sn", "8i", 0.3554, 0, 0], ["Sn", "16m", 0.2062, 0.2062, 0.3231]], "relaxed_in": "r²SCAN", "starting_structure": "a calculated one from the Materials Project", "slab": {"atoms": 84, "thickness_A": 16.4, "surface_cell": {"a": 11.88, "b": 11.88, "gamma": 92.4}}}, "values": {"mean_surface_energy_J_per_m2": 1.02, "work_function_eV": [4.57, 3.99], "mean_tensile_surface_stress_averaged_over_directions_N_per_m": 1.4, "outer_atoms_move_out_from_slab_middle_A": [{"Sn": 0.01}, {"Sn": -0.3}]}, "ground_state": {"method": "r²SCAN", "program": "dft", "energy_above_hull_meV_per_atom": 5, "magnetic_order": "none"}, "notes_on_the_results": {"notes": ["Relaxing moves Sn atoms by up to 1.0 Å, so the values are of a face that has rearranged, and may no longer end as it was cut.", "Another cut of this face gives 1.0 J/m²."]}, "run_times": {"this_property": ["The learned potential PET-OMat, first guess at the structure, which DFT may not use (42 atoms): 8 s on 4 vCPUs (AMD EPYC).", "The learned potential PET-OMat, screening and relaxations of candidate slabs, 4 runs: from 46 s (at most 112 atoms, 1 face) to 4.7 min (at most 160 atoms, 6 faces) on 16 vCPUs, summing to 9.6 min.", "r²SCAN relaxation in a fixed cell, 6 runs (84 atoms, 16 k-points, cell with vacuum): from 2.1 min (6 steps) to 4.5 min (9 steps) on 16 vCPUs (AMD EPYC), summing to 21 min.", "r²SCAN single point, 9 runs: from 96 s to 3.6 min (both of those: 84 atoms, 25 k-points, cell with vacuum) on 16 vCPUs, summing to 22 min.", "Together these used 14 vCPU-hours.", "These runs were for 6 cuts of its faces together."]}}